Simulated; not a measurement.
{"formula": "GeS2", "space_group": "Fdd2", "property": "point defect", "of": {"defect": "As on Ge's site", "site": ["Ge", "8a", 0, 0, 0]}, "method": {"name": "HSE06 supercell at one k-point, with the atoms held where r²SCAN+rVV10 left them after a search in PBEsol, and corrected for its size", "program": "VASP 6.6.1, with our DFT code for the band gap and the permittivities, and pydefect 0.10.1 for the correction"}, "notes": ["Charges from +1 to −1 were calculated, in a supercell of 54 atoms whose images lie 11.8 Å apart. There, at one mean-value k-point, away from Γ, VASP relaxed twelve defect structures with PBEsol, and then, with r²SCAN+rVV10, the best at each charge that the defect held. A relaxation stops, often at its first step in the second functional, once it is predicted to gain under 4 meV more in the first or 8 meV in the second, and that gain is counted. One that runs out of steps may have up to 50 meV left. The size correction (after Kumagai and Oba) uses a static permittivity of 5.3 to 8.5 by axis. Of two sites it is on the one that is lowest at a charge of +1, by 0.00 eV in PBEsol. Its other charges were started only there, and on another site its levels may differ.", "Only the nearest neighbours are listed, so longer bonds may be left out.", "The remaining notes are on the crystal's structure and ground state.", "The gap in r²SCAN+rVV10 is typically 20 to 30% too narrow, by our tests."], "caution": "Some of these results are doubtful; see the notes after them.", "values": {"host_band_gap_eV": 3.53, "stable_charges": [1, 0, -1], "transition_levels": [{"charges": "+1/0", "above_valence_band_eV": 1.74, "below_conduction_band_eV": 1.78}, {"charges": "0/-1", "above_valence_band_eV": 2.06, "below_conduction_band_eV": 1.47}]}, "structure": {"cell": {"a": 11.762, "b": 22.524, "c": 6.885}, "sites": [["Ge", "8a", 0, 0, 0], ["Ge", "16b", 0.1243, 0.1124, 0.2664], ["S", "16b", 0.0497, 0.4258, 0.3032], ["S", "16b", 0.0595, 0.3716, 0.8175], ["S", "16b", 0.0908, 0.2712, 0.4115]], "relaxed_in": "r²SCAN+rVV10", "starting_structure": "a calculated one from the Materials Project"}, "ground_state": {"method": "r²SCAN+rVV10", "program": "our DFT code", "energy_above_hull_meV_per_atom": 6, "magnetic_order": "none"}, "notes_on_the_results": {"notes": ["VASP then ran HSE06 on three of the defect's structures and on the perfect cell, with the atoms held. Those are the states that were stable in r²SCAN or might become so, and the hybrid hasn't tested any other charge. The valence-band top is the perfect cell's highest level, moved by r²SCAN's step from its k-point to the true top, and the gap of 3.5 eV is HSE06's by our DFT code.", "As the Fermi level rises through the gap, the defect's charge goes from +1 to 0, then −1. (+1/0) lies 1.74 eV above the valence-band top and 1.78 eV below the conduction-band bottom. (0/−1) lies 2.06 eV above the valence-band top and 1.47 eV below the conduction-band bottom.", "Counting from the valence-band top, the study from r²SCAN+rVV10's energies, in the same gap, has (+1/0) at 1.59 eV; (0/−1) at 1.99 eV.", "At a charge of +1, it has 4 S at 2.20 Å, where Ge had 4 S at 2.23 Å. At a charge of 0, with one unpaired electron and 84% of the atoms' spin on two S and one As, it has 4 S at 2.27 to 2.42 Å, where Ge had 4 S at 2.23 Å. At a charge of −1, it has 4 S at 2.34 to 2.56 Å, where Ge had 4 S at 2.23 Å, and 2 S atoms have moved 0.8 Å off their sites.", "HSE06 often makes so wide a gap too narrow, by a few tenths of an eV or, in the widest, by over 2 eV, so levels may lie further from one edge or both than is given, and one just inside the true gap may be missed.", "The remaining notes are on the crystal's structure and ground state.", "The crystal's relaxation began in space group Pc with 36 atoms in the primitive cell, and ended within 0.03 Å of the higher symmetry of space group Fdd2.", "The crystal lies 6 meV per atom above another structure of this formula, a measured one (COD 1528803) in space group I-42d."], "on_the_method": {"known_error": "Twenty donors' levels were 0.13 eV from measured ones on average, but the eight deeper than 0.1 eV were 0.3 off and the worst 1.2."}}, "run_times": {"this_property": ["Our DFT code, r²SCAN single point, 2 runs (18 atoms): 14 s (20 k-points) and 30 s (96 k-points) on 4 vCPUs (AMD EPYC).", "Our DFT code, r²SCAN single point with band energies, 2 runs (18 atoms, 20 k-points): 13 s (bands at 37 k-points) and 17 s (bands at 55 k-points) on 16 vCPUs (AMD EPYC).", "Our DFT code, r²SCAN single point with band energies (18 atoms, 20 k-points, bands at 20 k-points): 24 s on 4 vCPUs (AMD EPYC).", "Our DFT code, HSE06 single point with band energies (18 atoms, 20 k-points, bands at 6 k-points): 32 min on 16 vCPUs (AMD EPYC).", "Our DFT code, r²SCAN single point with band energies (18 atoms, 63 k-points, bands at 4 k-points): 20 s on 4 vCPUs (AMD EPYC).", "Our DFT code, r²SCAN DFPT Γ-point phonons, permittivity and Born charges with their ground state (18 atoms, 32 k-points, further k-points of its own for the field's response): 71 s on 16 vCPUs (AMD EPYC).", "pydefect, finite-size charge corrections, 13 runs: 2 to 3 s each on 4 vCPUs, summing to 28 s.", "Its runs, timed or not, include those on the perfect crystal, and the semilocal search for the defect's structures."]}}